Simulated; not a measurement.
{"formula": "Sr2OIBr", "space_group": "C2/m", "property": "refractive index and optical absorption", "method": {"name": "r²SCAN+rVV10 by independent particles, moved to HSE06's gap, without excitons, local fields, phonons or spin–orbit coupling", "program": "dft", "known_error": "In our tests on 54 crystals with direct gaps over 1.2 eV, it missed the refractive index measured below the gap by 3% on average, while Abbe numbers were about a quarter too high, and absorption near the edge was often only half the measured."}, "notes": ["If p, d or f levels of I form a band edge, spin–orbit coupling mixes them, which can shrink the spread between polarisations.", "The remaining notes are on the crystal's structure and ground state.", "The gap in r²SCAN+rVV10 is typically 20 to 30% too narrow, by our tests."], "caution": "Some of these results are doubtful; see the notes after them.", "structure": {"cell": {"a": 15.632, "b": 4.377, "c": 9.55, "beta": 98.28}, "sites": [["Sr", "4i", 0.1586, 0, 0.4557], ["Sr", "4i", 0.3379, 0, 0.2078], ["O", "4i", 0.3092, 0, 0.4325], ["I", "4i", 0.3265, 0, 0.8494], ["Br", "4i", 0.0318, 0, 0.7162]], "relaxed_in": "r²SCAN+rVV10", "starting_structure": "a calculated one from the Alexandria database"}, "values": {"refractive_index_at_long_wavelengths": 1.79, "electronic_permittivity": 3.21, "refractive_index_at_589_nm": 1.83, "refractive_index_at_589_nm_by_polarisation": {"along b": 1.82, "at 35° from a": 1.83, "at 27° from c": 1.84}, "birefringence_at_long_wavelengths": 0.018, "birefringence_at_589_nm": 0.02, "abbe_number": 31, "onset_of_direct_absorption_at_1_per_μm_eV": 4.99, "onset_above_band_gap_eV": 0.18, "onset_of_direct_absorption_at_10_per_μm_eV": 5.74, "direct_absorption_at_589_nm_per_μm": 0, "efficiency_of_an_ideal_solar_cell_0.5_μm_thick_by_direct_absorption_percent": 0.0}, "ground_state": {"method": "r²SCAN+rVV10", "program": "dft", "energy_above_hull_meV_per_atom": 45, "magnetic_order": "none"}, "notes_on_the_results": {"notes": ["Every transition is moved up by 0.79 eV, which makes the least direct gap 4.83 eV, as in HSE06. The band gap in HSE06 is 4.81 eV, and without phonons nothing is absorbed between the two.", "The transition across r²SCAN+rVV10's least direct gap, at Γ, is allowed: its Kane energy 2|p|²/m is 1.13 eV, as a mean over polarisations. Another strong transition lies only 0.14 eV higher, and isn't counted.", "Some polarisation reaches 1 per μm at 4.86 eV, and at 5.11 eV all of them do, a spread of 0.24 eV. The first polarisation lies at 36° from c and the last at 46° from a, 88° apart.", "Up to 12 eV, the mean ε₂, smoothed by 0.1 eV, has peaks of 5.2 at 7.4 eV and 4.9 at 9.1 eV.", "Spin–orbit coupling, which is left out, narrows the least direct gap by 0.15 eV, and may move the onsets by as much.", "The onsets share the error of HSE06's gap. In our tests on crystals other than halides to which it gave 4 to 6 eV, HSE06 missed 14 measured band gaps by 0.4 eV on average, nearly always too narrow, and 28 edges of absorption by as much, either way."]}, "run_times": {"this_property": ["HSE06 single point with band energies (10 atoms, 25 k-points, bands at 6 k-points): 24 s on 16 vCPUs (Intel Xeon).", "r²SCAN+rVV10 single point with independent-particle optics (10 atoms, 60 k-points, 127 bands, k·p interpolation between the k-points): 2.2 min on 4 vCPUs (Intel Xeon).", "r²SCAN+rVV10 single point with independent-particle optics (10 atoms, 60 k-points, 1 k-point for the optics, 47 empty bands): 61 s on 4 vCPUs (Intel Xeon).", "Together these used 19 vCPU-minutes."]}}